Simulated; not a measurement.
{"formula": "MgAl2O4", "space_group": "Cmcm", "property": "band gap", "method": {"name": "HSE06, without phonons or spin–orbit coupling, but for the values that name the coupling", "program": "dft"}, "values": {"band_gap_eV": 7.13, "gap_type": "direct", "valence_top_at": "Γ", "conduction_bottom_at": "Γ", "least_direct_gap_eV": 7.13, "band_gap_with_spin_orbit_eV": 7.13}, "structure": {"cell": {"a": 2.775, "b": 9.17, "c": 9.372}, "sites": [["Mg", "4c", 0, 0.1112, 0.25], ["Al", "8f", 0, 0.3656, 0.0731], ["O", "4a", 0, 0, 0], ["O", "4c", 0, 0.4518, 0.25], ["O", "8f", 0, 0.2698, 0.6101]], "relaxed_in": "r²SCAN", "starting_structure": "a calculated one from the Open Quantum Materials Database"}, "ground_state": {"method": "r²SCAN", "program": "dft", "energy_above_hull_meV_per_atom": 96, "band_gap_eV": 6.17, "magnetic_order": "none"}, "notes_on_the_results": {"notes": ["Spin–orbit coupling doesn't change the gap in r²SCAN on this structure, and so is taken not to change HSE06's.", "The remaining notes are on the crystal's structure and ground state.", "The crystal lies 96 meV per atom above another structure of this formula, a measured one (COD 9005807) in space group Fd-3m."], "on_the_method": {"known_error": "In our tests on 19 crystals other than halides to which it gave over 6 eV, HSE06 missed the measured gap, mostly an edge of absorption, by 0.65 eV on average, and was usually too narrow."}}, "run_times": {"this_property": ["HSE06 single point with band energies (14 atoms, 40 k-points, bands at 3 k-points): 22 s on 16 vCPUs (AMD EPYC).", "r²SCAN+SOC single point with band energies (14 atoms, 80 k-points, with a search for the band edges): 77 s on 16 vCPUs (AMD EPYC).", "Together these used 26 vCPU-minutes.", "Of these, the runs added for a study of the band edges with spin–orbit coupling used 21 vCPU-minutes."]}}